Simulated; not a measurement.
{"formula": "TiCl3", "space_group": "C2/c", "property": "refractive index and optical absorption", "method": {"name": "r²SCAN+U+rVV10 by independent particles, moved to HSE06's gap, without excitons, local fields, phonons or spin–orbit coupling", "program": "dft", "known_error": "We have no test on magnets, and in our tests on 54 other crystals with direct gaps over 1.2 eV, it missed the refractive index measured below the gap by 3% on average."}, "notes": ["In a magnet one shift for all transitions is crude, and those within an ion's own shell, which colour many such crystals, are missing. Its magnetic order, with its orbitals, has less symmetry than the given structure, and so adds to any difference between polarisations. Domains, or warmth, would average that part out. Local fields would lower the index and the absorption most for light polarised perpendicular to its layers. In our tests on four layered semiconductors, that index less the one within the layers was 0.2 to 0.6 too high, so a large birefringence may be half the real one, and a small one many times too small or of the wrong sign.", "The onsets share the error of HSE06's gap. In our tests on 44 magnetic insulators of 3d metals, HSE06 missed the measured gap, mostly an edge of absorption, by 0.7 eV on average, and was usually too wide.", "The remaining notes are on the crystal's structure and ground state.", "In our tests on five chlorides and bromides, the gap in r²SCAN with a U was up to 1.5 eV too narrow.", "r²SCAN+U+rVV10 can choose the wrong magnetic order, or give one to a crystal that really has none.", "A U can give moments to a compound with one d electron that really has none, as it does the metal SrVO₃, and VO₂, whose ions really pair."], "caution": "The crystal's structure or ground state is in some doubt; see the notes after the results.", "values": {"refractive_index_at_long_wavelengths": 1.93, "electronic_permittivity": 3.73, "refractive_index_at_589_nm": 2.0, "refractive_index_at_589_nm_by_polarisation": {"at 25° from c": 1.91, "at 3° from b": 1.98, "at 26° from a": 2.1}, "birefringence_at_long_wavelengths": 0.137, "birefringence_at_589_nm": 0.181, "abbe_number": null, "onset_of_direct_absorption_at_1_per_μm_eV": 2.62, "onset_above_band_gap_eV": 0.06, "onset_of_direct_absorption_at_10_per_μm_eV": 4.54, "direct_absorption_at_589_nm_per_μm": 0, "efficiency_of_an_ideal_solar_cell_0.5_μm_thick_by_direct_absorption_percent": 8.5}, "measured": ["Measured on TiCl3 (P63/mcm): refractive index 1.85 (at 700 nm, optical interference during film growth)."], "structure": {"cell": {"a": 6.11, "b": 10.896, "c": 11.623, "beta": 90.52}, "sites": [["Ti", "4e", 0, 0.0054, 0.25], ["Ti", "4e", 0, 0.3287, 0.25], ["Cl", "8f", 0.1484, 0.1672, 0.1302], ["Cl", "8f", 0.1815, 0.156, 0.6311], ["Cl", "8f", 0.1811, 0.5099, 0.6313]], "relaxed_in": "r²SCAN+U+rVV10 (U = 1.4 eV on Ti)", "starting_structure": "a measured one from the Crystallography Open Database"}, "ground_state": {"method": "r²SCAN+U+rVV10", "program": "dft", "energy_above_hull_meV_per_atom": 0, "magnetic_order": "antiferromagnetic"}, "notes_on_the_results": {"notes": ["Every transition is moved up by 0.91 eV, which makes the least direct gap 2.57 eV, as in HSE06. That is also its band gap, to within 0.02 eV.", "The transition across r²SCAN+U+rVV10's least direct gap is forbidden or nearly so: its Kane energy 2|p|²/m is under 0.01 eV. The first transition at that point whose mean Kane energy is 1 eV or more lies 2.32 eV higher.", "Some polarisation reaches 1 per μm at 2.59 eV, and at 2.83 eV all of them do, a spread of 0.24 eV. The first polarisation lies at 30° from a and the last at 29° from c, 87° apart.", "Up to 10 eV, the mean ε₂, smoothed, has peaks of 0.36 at 2.9 eV, 3.2 at 5.9 eV and 5.1 at 6.7 eV.", "The mean index rises by 0.0901 from 656 to 486 nm, for an Abbe number of 11.1, which doesn't count, since the crystal absorbs at or near those wavelengths.", "Sunlight (AM1.5G) offers 5.6 mA/cm² above the band gap of 2.56 eV, of which a film 500 nm thick on a mirror, with no reflection at its front, absorbs 4.1. With only the radiative loss of a perfect absorber with that gap, a film's efficiency would be 8.5%.", "The remaining notes are on the crystal's structure and ground state.", "In its magnetic order, a distortion shifts atoms by up to 0.01 Å, which is averaged out in the structure that is given."]}, "run_times": {"this_property": ["HSE06 single point with band energies (64 atoms, 4 k-points, bands at 1 k-point, spin-polarised): 3.5 min on 32 vCPUs (AMD EPYC).", "r²SCAN+U+rVV10 single point with independent-particle optics, 2 runs (64 atoms, 40 k-points, spin-polarised): 10 min (1 k-point for the optics, 188 empty bands) and 4.7 h (362 empty bands) on 32 vCPUs.", "Together these used 158 vCPU-hours."]}}